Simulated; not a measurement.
{"formula": "AuInS", "space_group": "P2_1/c", "property": "point defect", "of": {"defect": "S vacancy"}, "method": {"name": "DD-RSH-CAM supercell at one k-point, with the atoms held where r²SCAN left them after a search in PBEsol, and corrected for its size", "program": "VASP 6.6.1, with our DFT code for the band gap and the permittivities, and pydefect 0.10.1 for the correction", "known_error": "Seven anion vacancies' levels were 0.2 eV from measured ones on average."}, "notes": ["Charges from +2 to 0 were calculated, in a supercell of 48 atoms whose images lie 9.9 Å apart. There, at one mean-value k-point, away from Γ, VASP relaxed seven defect structures with PBEsol, and then, with r²SCAN, the best at each charge that the defect held. A relaxation stops, often at its first step in the second functional, once it is predicted to gain under 4 meV more in the first or 8 meV in the second, and that gain is counted. One that runs out of steps may have up to 50 meV left. The size correction (after Kumagai and Oba) uses a static permittivity of 12 to 25 by axis.", "VASP then ran DD-RSH-CAM on three of the defect's structures and on the perfect cell, with the atoms held. Those are the states that were stable in r²SCAN or might become so, and the hybrid hasn't tested any other charge. The valence-band top is the perfect cell's highest level, moved by r²SCAN's step from its k-point to the true top, and the gap of 1.3 eV is DD-RSH-CAM's by our DFT code. These values leave out spin–orbit coupling, which hardly changes the ground state's gap. DD-RSH-CAM's share of exact exchange falls from 100% at short range to 8% at long range, which is the inverse of the crystal's electronic permittivity, and is half way between at 0.4 Å. Where a band edge is made of d levels whose shell isn't full, DD-RSH-CAM's gap can be far too wide: by 1 to 3 eV in the monoxides from MnO to NiO (Liu et al., 2020, J. Phys.: Condens. Matter 32, 015502). In our tests it is 0.7 eV too wide in TiO₂, whose shell is empty, and in LiCoO₂, whose cobalt has no moment, it is 6.5 eV where HSE06 gives 4.2.", "The remaining notes are on the crystal's structure and ground state.", "The gap in r²SCAN is typically 20 to 30% too narrow, by our tests."], "caution": "Some of these results are doubtful; see the notes after them.", "structure": {"cell": {"a": 6.608, "b": 6.419, "c": 7.206, "beta": 114.58}, "sites": [["Au", "4e", 0.2342, 0.2417, 0.2561], ["In", "4e", 0.3674, 0.6139, 0.1963], ["S", "4e", 0.1397, 0.6263, 0.8017]], "relaxed_in": "r²SCAN", "starting_structure": "a calculated one from the Alexandria database"}, "values": {"host_band_gap_eV": 1.31, "stable_charges": [2, 0], "further_charges_may_be_stable": true, "transition_levels": [{"charges": "+2/0", "above_valence_band_eV": 0.61, "below_conduction_band_eV": 0.69}]}, "ground_state": {"method": "r²SCAN", "program": "our DFT code", "energy_above_hull_meV_per_atom": 42, "magnetic_order": "none"}, "notes_on_the_results": {"notes": ["As the Fermi level rises through the gap, the defect's charge goes from +2 to 0. (+2/0) lies 0.61 eV above the valence-band top and 0.69 eV below the conduction-band bottom. It takes more than one electron at once (negative U), and there the charge +1 lies 0.23 eV higher. No negative state was found to be stable in the gap.", "Counting from the valence-band top, the study from r²SCAN's energies, in HSE06's gap of 1.4 eV, has (+2/0) at 0.69 eV. That puts (+2/0) 0.70 eV below HSE06's conduction-band bottom.", "At a charge of +2, its 2 nearest Au (at first 2.49 Å away) move about 0.2 Å outwards, and its 2 nearest In (at first 2.56 to 2.61 Å away) move by 0.2 to 0.7 Å outwards. At a charge of 0, its 2 nearest Au (at first 2.49 Å away) move about 0.05 Å outwards, and its 2 nearest In (at first 2.56 to 2.61 Å away) move by 0.2 to 0.8 Å inwards.", "No run was made at a negative charge, since the search stops where PBEsol shows no level of the defect's own for more electrons, so such a state isn't ruled out."]}, "run_times": {"this_property": ["Our DFT code, r²SCAN DFPT permittivity and Born charges with their ground state (12 atoms, 90 k-points, 7×7×7 k-mesh for the density and further k-points of its own for the field's response): 1.8 min on 16 vCPUs (AMD EPYC).", "Our DFT code, RPA@r²SCAN dielectric matrix at one q-point with its ground state (12 atoms, 4 k-points, 1,160 empty bands, 150 eV screening cutoff): 1.9 min on 16 vCPUs (Intel Xeon).", "Our DFT code, DD-RSH-CAM single point (12 atoms, 64 k-points): 2.3 min on 16 vCPUs (Intel Xeon).", "Our DFT code, DD-RSH-CAM's screened stand-in single point with band energies (12 atoms, 64 k-points, bands at 7 k-points): 4.5 min on 16 vCPUs (Intel Xeon).", "Our DFT code, r²SCAN single point (12 atoms, 36 k-points): 12 s on 4 vCPUs (Intel Xeon).", "Our DFT code, HSE06 single point with band energies (12 atoms, 64 k-points, bands at 7 k-points): 3.3 min on 16 vCPUs (AMD EPYC).", "Our DFT code, r²SCAN single point with band energies (12 atoms, 80 k-points, bands at 4 k-points): 20 s on 4 vCPUs (Intel Xeon).", "Our DFT code, r²SCAN DFPT Γ-point phonons, permittivity and Born charges with their ground state (12 atoms, 90 k-points, 7×7×7 k-mesh for the density and further k-points of its own for the field's response): 2.1 min on 16 vCPUs (AMD EPYC).", "pydefect, finite-size charge corrections, 8 runs: 1 to 4 s each on 4 vCPUs, summing to 19 s.", "Its runs, timed or not, include those on the perfect crystal, and the semilocal search for the defect's structures."]}}